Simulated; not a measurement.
{"formula": "FeCO3", "space_group": "R-3c", "property": "the electronic and static permittivities, Born charges and optical vibrations at Γ", "method": {"name": "the dielectric response, starting from the crystal as relaxed in r²SCAN", "program": "our DFT code", "run_in": "PBEsol+U", "as_run": ["Perturbation theory here doesn't take r²SCAN with spin, so the crystal was relaxed again in PBEsol+U, with a U of 3.5 eV on Fe. Its cell is then 0.6% larger, and its gap on the k-mesh is 2.83 eV."], "in_general": "Perturbation theory gives the electronic permittivity and Born charges, without dispersion corrections. Where it can't take the ground state's functional, the crystal is relaxed in another. Harmonic vibrations give the ions' part. Against measurements, r²SCAN's electronic permittivity was typically 5% off (HSE06's 2%), at worst 31% high or 66% low, and the top frequency 3%. Across 120 crystals, r²SCAN's static permittivity was typically 4% off below 20, and 21% above. Our DFT code gives the electrons' response and force constants. A repeat uses VASP. Our own scripts take slopes where VASP gives only forces or Berry phases, impose symmetry and sum rules, find the modes, and apply Gonze and Lee's formulas.", "caveats": ["In our tests on other crystals, without a U, PBEsol's electronic permittivity was typically 10% above measurement, and more at narrow gaps."]}, "notes": ["Our DFT code calculated the response to a field and the vibrations at Γ by perturbation theory in PBEsol+U, for the relaxed crystal, in its magnetic order and averaged over that order's domains."], "values": {"electronic_permittivity": 3.62, "static_permittivity": 8.4, "refractive_index": 1.903, "birefringence": 0.262, "lowest_optical_vibration_at_Γ_in_cm⁻¹": 178, "highest_vibration_at_Γ_without_the_longitudinal_shift_in_cm⁻¹": 1389, "highest_vibration_at_Γ_with_the_longitudinal_shift_in_cm⁻¹": 1540}, "structure": {"cell": {"a": 4.679, "c": 15.269}, "sites": [["Fe", "6b", 0, 0, 0], ["C", "6a", 0, 0, 0.25], ["O", "18e", 0.2749, 0, 0.25]], "relaxed_in": "r²SCAN", "starting_structure": "a measured one from the Crystallography Open Database"}, "notes_on_the_results": {"notes": ["Perturbation theory here doesn't take r²SCAN with spin, so the crystal was relaxed again in PBEsol+U, with a U of 3.5 eV on Fe. Its cell is then 0.6% larger, and its gap on the k-mesh is 2.83 eV. In our tests on other crystals, without a U, PBEsol's electronic permittivity was typically 10% above measurement, and more at narrow gaps.", "Electronic permittivity ε∞, with the ions held: 3.95 in the plane of a and b and 2.97 along c, with a mean of 3.62. Well below the gap and above the vibrations, the mean gives a refractive index of 1.903, and the birefringence is 0.262, with the lower index for a field along c.", "Born charges in e, as means over directions: Fe +2.47, C +2.41 (principal values +0.32, +3.45 and +3.45), O −1.63 (principal values −2.73, −1.42 and −0.73).", "Static permittivity, with the ions free and the cell held: 9.05 in the plane of a and b and 7.01 along c, with a mean of 8.37. Of the 4.75 that the ions add to the mean, 1.49 comes from the vibration at 302 cm⁻¹ (kinetic energy 63% O and 31% Fe), 1.04 from that at 178 cm⁻¹ (58% O and 36% Fe) and 0.89 from that at 209 cm⁻¹ (65% Fe and 35% O). The polar vibrations' mean frequency, weighted by what each adds and taken over inverse squares, is 237 cm⁻¹.", "Optical vibrations at Γ, without the longitudinal shift, run from 178 to 1389 cm⁻¹, and number 27. The lowest one's kinetic energy is 58% O and 36% Fe, and the highest one's 74% C and 26% O. With the field that a long polar wave brings, the highest frequency in any direction is 1540 cm⁻¹."]}, "run_times": {"this_calculation": ["Our DFT code, PBEsol+U single point, 4 runs (20 atoms, spin-polarised): from 10 s (36 k-points, light settings) to 33 s (48 k-points) on 4 vCPUs (AMD EPYC), summing to 79 s.", "Our DFT code, PBEsol+U single point, 2 runs (spin-polarised): 9 s (10 atoms, 400 k-points) and 50 s (20 atoms, 200 k-points) on 16 vCPUs (AMD EPYC).", "Our DFT code, PBEsol+U search for the lowest filling of the orbitals, 2 runs (20 atoms, 12 k-points, spin-polarised, light settings): 9 to 27 s each on 4 vCPUs (AMD EPYC).", "Our DFT code, PBEsol+U relaxation (20 atoms, 48 k-points, spin-polarised, 8 steps): 51 s on 16 vCPUs (AMD EPYC).", "Our DFT code, PBEsol+U single point with band energies, 3 runs (10 atoms, 400 k-points, spin-polarised): from 8 s (bands at 17 k-points) to 22 s (bands at 327 k-points) on 16 vCPUs, summing to 39 s.", "Our DFT code, PBEsol+U DFPT Γ-point phonons, permittivity and Born charges with their ground state (10 atoms, 144 k-points, spin-polarised): 2.4 min on 16 vCPUs (AMD EPYC).", "Together these used 86 vCPU-minutes."]}}